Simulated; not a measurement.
{"material": "amorphous HfSiO₄", "defect": "Cd in place of Si", "method": "These results are calculated by density functional theory, in the hybrid HSE06 unless a key names another functional. The film is modelled by 6 periodic cells, with no surface, which were chosen from 8 for a low energy, a wide gap and few dangling bonds. First the learned potential PET-MAD-S 1.6 quenched them from the melt at about 70 K/ps, with springs to keep hot anions from pairing. r²SCAN then aged each by keeping whichever of over 100 local disturbances lowered it, and r²SCAN+rVV10 relaxed it to zero stress. Plain r²SCAN then relaxed its atoms once more. Each site is a random Si atom of a cell. The film only relaxes about the defect, and isn't melted or annealed with it, so an impurity that was there during growth may be bonded otherwise. Our plane-wave PAW DFT code relaxed each charge at fixed volume and spin, first in r²SCAN (500 eV) from distorted starts and from the neighbouring charges' structures, and then in HSE06 (450 eV) from the best of those, at Γ. Spin–orbit coupling and zero-point motion are left out. Charged cells have Kumagai and Oba's correction, and vertical levels that of Gake et al., both in our own code, with the film's dielectric constants from perturbation theory in r²SCAN, at Γ in one to three of its cells.", "known_error": "In our tests, mostly on vacancies, H and main-group guests in oxides and nitrides, a site's thermodynamic level in HSE06 moved by 0.05 eV in VASP at the same structures (root mean square), by 0.2 in a cell four times as large, and by 0.2 with 60% more starts, which moved a mean of six sites by 0.1. Most hardly moved, and a few by 1 eV or more. Those starts moved HSE06's vertical levels by 0.4 eV, and formation energies in both HSE06 and r²SCAN by 0.2, apart from two sites in Si₃N₄. Where we compared them, HSE06's gaps of such cells lay from about 1.5 eV under measured ones (SiO₂ and AlN) to about 1 over (Nb₂O₅), so whether a level near an edge is in a real film's gap isn't settled.", "check_against_measurements": "In HSE06, eleven vertical levels in amorphous oxides were 0.9 eV from measured absorption, photoemission and detrapping energies (root mean square), which misses our bar of 0.6, though an absorption also has the attraction that these leave out. The error in a change was 1.2 eV, against 2.1 for predicting none. HSE06's thermodynamic levels in two silicate glasses failed against redox potentials in melts: under 80% of pairs were in order, and changes were worse than predicting none. A melt compensates each charge and these cells don't, and the errors follow the defect's charge, by about 1 eV for each unit.", "definitions": "A level is the Fermi level at which two relaxed charges are equal in energy, whatever barrier lies between them. A vertical level keeps the atoms of its first charge, and has no attraction between electron and hole. Each method's edges are its own highest filled and lowest empty levels of the same cell with nothing added. They can be tail states, and they and the film's own traps can lie on the miscoordinated atoms that a fast quench leaves. U is the level at which a charge gains an electron less that at which it loses one. It is given only at sites where every carrier is on or beside the defect, and the spin on the Cd changes in both steps with no bond between anions made or broken, so its mean needn't be the difference of the mean levels. A carrier counts as spread if under about half of it lies in a sphere of 15 atoms' volume. So small a cell can't hold a shallow, hydrogen-like state. A state with no unpaired electron is spin-restricted. Each method has its own state of each charge, which is the lowest that it found, except that one with a spread carrier has to be 0.7 eV lower to count, and one with a carrier trapped elsewhere 0.5 eV. Charges that weren't tried can be lower, as the film itself can trap further carriers. A bond is any contact within 0.45 Å of the covalent radii's sum that no third atom bridges at over 80°. Formation energies have the Fermi level at the method's own valence edge, and exchange atoms with hcp Cd and Si. They leave out what the glass itself gained, where undoing the defect shows a gain. If the Cd held all the change, its formal valence would be the charge plus 4. An atom's spin or share is that in its Voronoi cell.", "charges_tried": ["0", "−1", "−2"], "site": "5 of 6", "place_angstrom": [4.38, 3.44, 7.26], "bonds_of_the_Si_that_was_there_in_r2scan": "O at 1.59, O at 1.60, O at 1.61, O at 1.63 Å", "the_host_cells_atoms_by_number_of_bonds_in_r2scan": {"Hf": {"5": 5, "6": 9, "7": 4}, "O": {"2": 40, "3": 29, "4": 3}, "Si": {"4": 18}}, "structure_before_relaxing_made_from_the_r2scan_host": {"lattice_angstrom": [[11.917, 0.089, -0.048], [0.1, 10.959, -0.023], [-0.044, -0.022, 11.707]], "positions_angstrom": {"Hf1": [8.77, 1.28, 11.3], "Hf2": [3.52, 7.93, 1.06], "Hf3": [5.63, 10.28, 0.23], "Hf4": [7.26, 10.35, 9.0], "Hf5": [11.68, 1.98, 4.82], "Hf6": [3.83, 9.63, 4.35], "Hf7": [6.43, 8.06, 6.2], "Hf8": [4.87, 8.41, 9.19], "Hf9": [7.52, 6.52, 8.94], "Hf10": [10.15, 3.34, 2.2], "Hf11": [7.11, 8.44, 2.9], "Hf12": [7.24, 3.29, 9.19], "Hf13": [11.33, 5.19, 5.19], "Hf14": [0.29, 3.2, 10.49], "Hf15": [1.76, 10.79, 9.39], "Hf16": [8.92, 8.49, 11.28], "Hf17": [0.06, 0.48, 0.44], "Hf18": [10.35, 4.05, 7.98], "O19": [3.36, 3.97, 8.41], "O20": [3.06, 6.53, 9.05], "O21": [10.43, 0.71, 10.25], "O22": [10.52, 1.32, 3.08], "O23": [12.01, 10.23, 8.63], "O24": [5.75, 6.94, 8.07], "O25": [9.33, 9.65, 9.22], "O26": [10.73, 4.71, 10.14], "O27": [1.11, 6.04, 4.98], "O28": [8.04, 8.33, 4.79], "O29": [8.25, 10.84, 2.82], "O30": [1.53, 7.56, 7.08], "O31": [10.36, 8.79, 5.96], "O32": [9.82, 6.41, 4.9], "O33": [5.85, 2.89, 10.71], "O34": [8.52, 4.91, 8.46], "O35": [10.9, 3.3, 6.06], "O36": [6.68, 6.6, 2.67], "O37": [0.69, 7.6, 9.62], "O38": [2.1, 0.93, 7.92], "O39": [6.04, 6.36, 5.38], "O40": [10.88, 8.17, 11.49], "O41": [10.05, 0.55, 7.5], "O42": [5.52, 9.01, 1.8], "O43": [1.62, 1.9, 5.44], "O44": [7.21, 8.32, 9.88], "O45": [6.12, 0.85, 1.35], "O46": [4.07, 4.96, 10.86], "O47": [11.17, 2.48, 0.46], "O48": [8.79, 6.39, 10.75], "O49": [5.72, 9.12, 4.58], "O50": [7.51, 0.25, 7.24], "O51": [1.34, 0.48, 1.91], "O52": [11.59, 3.72, 3.56], "O53": [8.39, 8.41, 1.4], "O54": [8.7, 1.75, 5.4], "O55": [8.72, 2.66, 7.79], "O56": [5.89, 9.38, 7.68], "O57": [8.45, 2.06, 1.49], "O58": [3.17, 10.62, 5.87], "O59": [5.26, 4.59, 3.55], "O60": [1.71, 7.49, 0.34], "O61": [3.64, 10.64, 0.53], "O62": [10.53, 9.63, 3.43], "O63": [11.61, 11.06, 5.31], "O64": [3.98, 2.03, 6.62], "O65": [7.8, 10.4, 11.31], "O66": [11.17, 5.58, 7.12], "O67": [5.84, 3.29, 7.88], "O68": [8.3, 7.44, 7.07], "O69": [1.64, 4.57, 10.28], "O70": [4.63, 8.21, 11.17], "O71": [11.74, 2.81, 8.69], "O72": [3.7, 0.37, 3.22], "O73": [0.91, 9.76, 11.18], "O74": [3.19, 7.84, 5.03], "O75": [5.96, 4.7, 0.99], "O76": [5.39, 10.35, 9.91], "O77": [4.39, 4.5, 6.05], "O78": [10.21, 10.81, 1.0], "O79": [7.63, 1.3, 9.68], "O80": [8.87, 3.71, 3.67], "O81": [2.84, 9.01, 8.9], "O82": [6.82, 2.05, 3.62], "O83": [2.78, 9.19, 2.49], "O84": [6.51, 5.19, 10.09], "O85": [8.66, 3.46, 10.85], "O86": [9.91, 4.9, 1.0], "O87": [6.94, 3.88, 5.46], "O88": [0.75, 8.63, 4.77], "O89": [1.23, 1.33, 10.74], "O90": [4.13, 6.35, 1.94], "Si91": [8.7, 1.27, 6.96], "Si92": [7.29, 1.24, 2.34], "Si93": [7.84, 2.89, 4.58], "Si94": [0.51, 8.15, 11.15], "Si95": [2.66, 1.13, 6.41], "Si96": [5.55, 4.38, 11.16], "Si97": [5.65, 4.84, 5.11], "Si98": [10.5, 10.73, 8.84], "Si99": [9.23, 7.66, 5.71], "Si100": [9.9, 10.86, 2.62], "Si101": [9.46, 4.92, 11.15], "Si102": [11.31, 9.56, 4.89], "Si103": [1.93, 7.63, 8.61], "Si104": [5.5, 5.56, 2.29], "Si105": [2.92, 10.8, 1.99], "Si106": [3.04, 4.97, 9.63], "Si107": [1.69, 7.47, 5.45], "Cd108": [4.38, 3.44, 7.26]}}, "gap_in_hse06_ev": 5.92, "gap_in_r2scan_ev": 4.71, "levels": [{"charges": "0/−1", "above_valence_edge_in_hse06_ev": 2.72, "below_conduction_edge_in_hse06_ev": 3.2, "above_valence_edge_in_r2scan_ev": 1.64, "notes_on_hse06": ["Here the spin changes on the atoms beside the Cd, and hardly on the Cd itself."]}, {"charges": "−1/−2", "above_valence_edge_in_hse06_ev": 2.72, "below_conduction_edge_in_hse06_ev": 3.2, "above_valence_edge_in_r2scan_ev": 1.98, "notes_on_hse06": ["Here the spin changes on the atoms beside the Cd, and hardly on the Cd itself."]}], "vertical_levels": [{"from_charge": "−1", "to_charge": "0", "above_valence_edge_in_hse06_ev": 0.27, "below_conduction_edge_in_hse06_ev": 5.65}, {"from_charge": "−1", "to_charge": "−2", "above_valence_edge_in_hse06_ev": 4.69, "below_conduction_edge_in_hse06_ev": 1.23}, {"from_charge": "−2", "to_charge": "−1", "above_valence_edge_in_hse06_ev": 1.3, "below_conduction_edge_in_hse06_ev": 4.62}], "states_in_hse06": [{"charge": "0", "unpaired_electrons": 0, "carriers": "on or beside the defect", "lowest_of_the_charges_tried_at_fermi_levels": "below 2.72 eV", "formation_energy_in_r2scan_ev": 9.49, "bonds_of_the_added_Cd": "O at 2.04, O at 2.10, O at 2.34, O at 2.48 Å", "new_bonds_between_anions": ["O64–O77 at 1.45 Å"], "other_minima": [{"uncorrected_energy_over_this_in_hse06_ev": 0.15, "unpaired_electrons": 0}, {"uncorrected_energy_over_this_in_hse06_ev": 0.36, "unpaired_electrons": 0}, {"uncorrected_energy_over_this_in_hse06_ev": 1.07, "unpaired_electrons": 2}], "unpaired_electrons_tried_in_either_method": [0, 2], "starts": {"HSE06": 4, "r²SCAN": 24}, "largest_force_ev_per_angstrom": 0.047, "relaxed_positions_of_atoms_that_moved_over_0.15_angstrom": {"Hf7": [6.27, 7.73, 6.23], "Hf11": [7.06, 8.22, 2.9], "Hf14": [0.53, 3.42, 10.51], "Hf15": [1.83, 11.03, 9.27], "Hf17": [0.14, 0.64, 0.39], "O19": [2.38, 3.91, 9.39], "O20": [2.83, 6.6, 9.21], "O23": [12.11, 10.57, 8.44], "O24": [5.66, 6.89, 8.24], "O25": [9.43, 9.77, 9.13], "O27": [1.2, 5.97, 5.11], "O28": [7.88, 7.96, 4.79], "O31": [10.12, 8.81, 5.89], "O33": [5.45, 2.98, 10.56], "O36": [6.55, 6.39, 2.75], "O37": [0.55, 7.82, 9.58], "O38": [2.66, 1.24, 7.91], "O39": [5.46, 6.01, 5.71], "O40": [10.94, 8.34, 11.58], "O41": [10.03, 0.68, 7.42], "O44": [7.38, 8.33, 9.84], "O45": [6.21, 0.85, 1.22], "O46": [4.01, 5.27, 11.02], "O47": [11.4, 2.63, 0.49], "O49": [5.68, 8.87, 4.58], "O56": [5.96, 9.24, 7.62], "O58": [3.39, 10.78, 5.86], "O59": [4.98, 4.46, 3.63], "O60": [1.82, 7.8, 0.25], "O64": [4.23, 2.26, 5.96], "O67": [5.9, 3.63, 7.88], "O68": [8.18, 7.26, 7.07], "O69": [1.33, 5.19, 11.15], "O73": [0.92, 9.97, 10.99], "O74": [3.08, 7.98, 5.09], "O75": [5.74, 4.51, 1.1], "O77": [4.02, 3.69, 5.93], "O78": [10.3, 10.92, 0.96], "O84": [6.53, 5.19, 10.32], "O87": [6.8, 3.77, 5.39], "O88": [0.55, 8.47, 4.78], "O89": [1.38, 1.46, 10.69], "Si94": [0.53, 8.36, 11.12], "Si95": [2.86, 1.31, 6.26], "Si96": [5.39, 4.43, 11.23], "Si97": [5.35, 4.48, 5.22], "Si98": [10.55, 10.9, 8.77], "Si99": [9.14, 7.53, 5.73], "Si103": [1.83, 7.76, 8.64], "Si104": [5.31, 5.41, 2.38], "Si106": [2.62, 5.28, 10.21], "Cd108": [4.06, 3.01, 8.5]}}, {"charge": "−1", "unpaired_electrons": 1, "carriers": "on or beside the defect", "lowest_of_the_charges_tried_at_fermi_levels": "above 2.72 eV and below 2.72 eV", "formation_energy_in_r2scan_ev": 11.13, "correction_included_in_hse06_ev": 0.01, "bonds_of_the_added_Cd": "O at 2.16, O at 2.20, O at 2.20, O at 2.21 Å", "atoms_with_most_spin": [{"atom": "O77", "spin": 0.55, "from_the_added_atom_angstrom": 2.2, "bonds": "Si at 1.63, Cd at 2.20 Å"}, {"atom": "O64", "spin": 0.41, "from_the_added_atom_angstrom": 2.2, "bonds": "Si at 1.63, Cd at 2.20 Å"}], "unpaired_electrons_tried_in_either_method": [1], "starts": {"HSE06": 3, "r²SCAN": 13}, "largest_force_ev_per_angstrom": 0.026, "relaxed_positions_of_atoms_that_moved_over_0.15_angstrom": {"Hf7": [6.31, 7.89, 6.18], "Hf9": [7.26, 6.25, 8.88], "Hf11": [7.05, 8.16, 2.83], "Hf14": [0.59, 3.32, 10.53], "Hf16": [8.91, 8.33, 11.21], "Hf18": [10.44, 3.97, 8.08], "O19": [2.51, 3.81, 9.39], "O20": [2.79, 6.49, 9.19], "O23": [12.05, 10.43, 8.53], "O24": [5.51, 7.0, 8.03], "O26": [10.82, 4.59, 10.2], "O28": [7.95, 8.05, 4.71], "O31": [10.17, 8.78, 5.91], "O33": [5.53, 3.06, 10.39], "O34": [8.7, 4.91, 8.75], "O36": [6.57, 6.33, 2.6], "O37": [0.55, 7.75, 9.61], "O38": [2.45, 1.0, 7.94], "O39": [5.75, 6.18, 5.45], "O44": [7.22, 8.2, 9.74], "O45": [6.31, 0.82, 1.19], "O46": [4.07, 5.29, 11.0], "O47": [11.43, 2.6, 0.52], "O49": [5.71, 8.96, 4.51], "O53": [8.29, 8.3, 1.33], "O58": [3.38, 10.7, 5.85], "O59": [5.02, 4.44, 3.62], "O60": [1.75, 7.69, 0.3], "O64": [4.29, 2.12, 6.48], "O65": [7.83, 10.26, 11.23], "O66": [11.25, 5.49, 7.21], "O67": [6.25, 4.51, 8.15], "O68": [8.16, 7.27, 7.01], "O69": [1.41, 5.06, 11.18], "O71": [11.88, 2.83, 8.75], "O73": [0.88, 9.89, 11.09], "O75": [5.64, 4.33, 1.11], "O77": [4.08, 4.27, 6.06], "O84": [6.64, 5.31, 10.57], "O87": [6.78, 3.77, 5.45], "O88": [0.62, 8.55, 4.82], "Si95": [2.93, 1.23, 6.39], "Si97": [5.41, 4.63, 5.19], "Si99": [9.15, 7.54, 5.69], "Si104": [5.31, 5.34, 2.33], "Si106": [2.67, 5.19, 10.21], "Cd108": [4.25, 3.56, 8.13]}}, {"charge": "−2", "unpaired_electrons": 0, "lowest_of_the_charges_tried_at_fermi_levels": "above 2.72 eV", "formation_energy_in_r2scan_ev": 13.11, "correction_included_in_hse06_ev": 0.41, "bonds_of_the_added_Cd": "O at 2.08, O at 2.12, O at 2.23, O at 2.32 Å", "unpaired_electrons_tried_in_either_method": [0], "starts": {"HSE06": 2, "r²SCAN": 9}, "largest_force_ev_per_angstrom": 0.029, "relaxed_positions_of_atoms_that_moved_over_0.15_angstrom": {"Hf5": [11.84, 1.96, 4.87], "Hf9": [7.22, 6.26, 8.83], "Hf11": [7.07, 8.25, 2.84], "Hf14": [0.59, 3.29, 10.5], "Hf16": [8.89, 8.34, 11.2], "O19": [2.54, 3.75, 9.36], "O20": [2.81, 6.43, 9.18], "O24": [5.53, 7.06, 7.95], "O26": [10.82, 4.59, 10.19], "O33": [5.63, 3.06, 10.49], "O34": [8.69, 4.94, 8.73], "O36": [6.62, 6.42, 2.55], "O37": [0.58, 7.71, 9.6], "O38": [2.29, 0.88, 7.91], "O43": [1.77, 1.84, 5.49], "O44": [7.18, 8.21, 9.73], "O45": [6.32, 0.83, 1.22], "O46": [4.07, 5.24, 11.02], "O47": [11.41, 2.59, 0.51], "O48": [8.93, 6.37, 10.82], "O59": [5.1, 4.54, 3.63], "O60": [1.73, 7.64, 0.3], "O64": [4.31, 1.84, 6.62], "O67": [6.22, 4.53, 8.17], "O69": [1.43, 5.01, 11.15], "O75": [5.72, 4.39, 1.12], "O77": [4.12, 4.7, 6.05], "O84": [6.62, 5.38, 10.55], "O87": [6.77, 3.83, 5.47], "Si95": [2.94, 1.11, 6.41], "Si97": [5.43, 4.81, 5.21], "Si104": [5.37, 5.41, 2.34], "Si106": [2.7, 5.12, 10.18], "Cd108": [4.13, 3.59, 7.81]}}]}